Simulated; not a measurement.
{"formula": "Sc6Ni5Ru", "space_group": "Cmmm", "property": "electric field gradients and quadrupole couplings", "method": {"name": "r²SCAN", "program": "our DFT code", "known_error": "In our tests on 74 crystals, 83 quadrupole couplings of various elements lay typically 10% from the measured ones, and within 25% four times in five, though small ones can be far off."}, "notes": ["The gradients are for atoms at rest. Vzz is the tensor's principal value of largest size. A coupling is the size of eQVzz/h, for the isotope's tabulated quadrupole moment Q (Stone, IAEA, INDC(NDS)-0833, 2021). A site's number counts its element's sites in the structure's order."], "caution": "Some of these results are doubtful; see the notes after them.", "structure": {"cell": {"a": 4.482, "b": 13.433, "c": 6.263}, "sites": [["Sc", "4k", 0, 0, 0.2489], ["Sc", "8n", 0, 0.3329, 0.2493], ["Ni", "2b", 0.5, 0, 0], ["Ni", "4i", 0, 0.1671, 0], ["Ni", "4j", 0, 0.1656, 0.5], ["Ru", "2c", 0.5, 0, 0.5]], "relaxed_in": "r²SCAN", "starting_structure": "a calculated one from the Alexandria database"}, "values": {"sites": {"Sc1": {"Vzz_1e21_V_per_m2": -1.07, "asymmetry": 0.13, "Vzz_axis": "along a", "isotope": "45Sc", "quadrupole_coupling_size_MHz": 5.68, "highest_NQR_line_MHz": 1.22}, "Sc2": {"Vzz_1e21_V_per_m2": -0.74, "asymmetry": 0.11, "Vzz_axis": "along its bonds to Ni and Ru", "isotope": "45Sc", "quadrupole_coupling_size_MHz": 3.91, "highest_NQR_line_MHz": 0.837}, "Ni1": {"Vzz_1e21_V_per_m2": -0.2, "asymmetry": 0.04, "isotope": "61Ni", "quadrupole_coupling_size_MHz": 0.794, "highest_NQR_line_MHz": 0.397}, "Ni2": {"Vzz_1e21_V_per_m2": 0.46, "asymmetry": 0.44, "isotope": "61Ni", "quadrupole_coupling_size_MHz": 1.81, "highest_NQR_line_MHz": 0.935}, "Ni3": {"Vzz_1e21_V_per_m2": 0.29, "asymmetry": 0.23, "isotope": "61Ni", "quadrupole_coupling_size_MHz": 1.12, "highest_NQR_line_MHz": 0.566}, "Ru": {"Vzz_1e21_V_per_m2": -0.92, "asymmetry": 0.07, "isotope": "101Ru", "quadrupole_coupling_size_MHz": 10.2, "highest_NQR_line_MHz": 3.07}}}, "ground_state": {"method": "r²SCAN", "program": "our DFT code", "energy_above_hull_meV_per_atom": 6, "magnetic_order": "none"}, "notes_on_the_results": {"notes": ["The gradient at Ni1, Ni2 and Ni3 is less sure than the known error says. In our repeats of gradients over 0.3 × 10²¹ V/m² that passed our other checks, our DFT code's and VASP's sizes differed by over a quarter at 17 of 48 sites of Ni and 12 of 44 of Ir, against 4% of all others.", "At Ni1, Ni2, Ni3 and Ru, a coarser mesh of k-points may change the gradient by up to a quarter, or by 0.04 × 10²¹ V/m² where it is small."]}, "run_times": {"this_property": ["Our DFT code, r²SCAN single point with electric field gradients, 2 runs (12 atoms): 15 s (480 k-points) and 25 s (960 k-points) on 16 vCPUs (AMD EPYC)."]}}